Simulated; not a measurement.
{"what": "The passage of one Ir atom through monolayer GaS with no defect.", "series": ["Metals through monolayer GaS with no defect (the metal changes)", "Ir through openings in monolayer GaS (the opening changes)", "Ir through sheets with no defect (the sheet changes)"], "method": "Plane-wave PAW DFT in our DFT code, with a smooth cutoff about 570 eV, Gaussian smearing of 0.01 eV, a dipole correction and a search for lower electronic states at each minimum and top. Structures, and every value that names no other method, are from r²SCAN+rVV10 on Γ alone, at its own lattice constant. The values of HSE06+rVV10, rev-vdW-DF2, RPBE are single points at those structures, and not their own minima or saddles. HSE06's rVV10 has our DFT code's own fitted damping. RPBE has no dispersion. Each value under energies includes the change that r²SCAN+rVV10 gave on a Γ-centred 3×3 k-mesh. The periodic cell is neutral, with one guest, and the sheet free-standing, with no substrate, metal film or field. Energies are static, with no zero-point or thermal terms, and with collinear spin and no spin–orbit coupling.", "search": "The learned potential PET-MAD-S 1.6 proposed the structures: it dropped the atom on up to ten spots of each face (or of one, where they're alike) and put it at 16 random places in the sheet, all within 2.7 Å of the cell's middle, and relaxed 3 ways through, of which 2 had their minima relaxed in DFT. The minima and tops given here were then relaxed in r²SCAN+rVV10, with every atom free and the cell fixed, the tops by a climbing elastic band. The atom was also dropped on any of the usual sites that those lacked, and straight over the potential's best landing, in r²SCAN+rVV10 itself. The path is the lowest over all those hops, which may be joined through copies by symmetry. Hops that looked far lower than the highest weren't climbed. No path was tried on which the atom stays behind in place of one of the sheet's, so a lower route may exist. The landings and the path were chosen on the coarser k-mesh. In choosing the deepest minimum, one more within 0.15 eV of the lowest was also compared on the finer one.", "lab_check": "The barriers are unchecked, as we found no measured one for a metal's passage through a known opening. Against related measurements, mostly on supported sheets or bulk crystals, r²SCAN+rVV10 missed two of our marks. Taking a top under the free atom's energy plus 0.3 eV as passable, it gave 4 of 5 reported outcomes (3 of them inferred with DFT's help), but not the only one that was blocked, Au at bilayer silica. For K on graphene it gave a binding 46% (0.46 eV) stronger, and a height just over 7% lower, than those on graphite, against marks of 25% and 7%. It met our marks on 6 bond lengths in graphene's holes (1.2% off on average; 4 are EXAFS fits of N-doped carbon powders) and on adatoms' sites and magnetism (5 of 6 right, but not Co's site).", "known_errors": "The search can miss a lower path or minimum. A second one, with other random starts and twice the effort, moved 5 of 58 random cases' barriers by over 0.1 eV: one down by 0.4 eV (53%), and four up by 8 to 14%. Another learned potential led DFT to a barrier over 0.1 eV lower in 2 of 27 (by 4 to 5%), and to such a deeper minimum in 1 of 28 (by 7% of its binding). Cells about twice as large moved 10 barriers by 0.05 eV on average (1.5% of their mean, but 45% of the smallest), and their binding energies by up to 7%, though the cases that depend most on the k-mesh weren't among them. In 4 cases VASP, on the same structures, differed by up to 0.02 eV in the barrier (at most 8%) and up to 0.13 eV in the binding energy (29% of that one).", "definitions": "A minimum counts if the guest has pulled none of the sheet's atoms from its place, or else only where no other was found. A landing is the lowest such one that an atom dropped from that side relaxed into, which can lie within the sheet, or at which the proposed paths stopped at over 2.8 Å from the middle on that side, if the way from there has the same top. A barrier is the path's top over that landing, so it leaves out the energy to get away again afterwards. The binding energy is the free atom's and the empty sheet's, less that of the deepest minimum that counts, which needn't lie on the path. A height is over the sheet's middle plane, as that lies about the atom. The solid metal is fcc Ir. An atom is out of its place if it has lost over half of its bonds or, except at a landing, if the guest has taken its site. Such exchanges weren't searched for, and can lie much deeper.", "empty_sheet": {"cell": "Ga32S32", "unstrained_lattice_constant_A": 3.577, "faces_are_alike": true, "widest_straight_channel_radius_to_the_nuclei_A": 2.06, "cell_moment_muB": {"r²SCAN+rVV10": 0.0, "HSE06+rVV10": 0.0, "rev-vdW-DF2": 0.0, "RPBE": 0.0}, "highest_filled_and_lowest_empty_level_from_the_upper_vacuum_eV": {"r²SCAN+rVV10": [-6.58, -3.68], "HSE06+rVV10": [-6.94, -3.62]}}, "free_atom_moment_muB": {"r²SCAN+rVV10": 3.0, "HSE06+rVV10": 3.0, "rev-vdW-DF2": 3.0, "RPBE": 3.0}, "outcome": "A trap lies on the path, out of which the atom has to climb about 1.7 eV in r²SCAN+rVV10, more than the barrier from above.", "energies": {"barrier_from_above_eV": {"r²SCAN+rVV10": 0.38, "HSE06+rVV10": 0.4, "rev-vdW-DF2": 0.41, "RPBE": 0.56}, "binding_energy_eV": {"r²SCAN+rVV10": 5.62, "HSE06+rVV10": 5.52, "rev-vdW-DF2": 5.77, "RPBE": 4.89}, "top_over_the_free_atom_eV": {"r²SCAN+rVV10": -2.89, "HSE06+rVV10": -2.76, "rev-vdW-DF2": -3.23, "RPBE": -2.1}, "top_over_the_deepest_minimum_eV": {"r²SCAN+rVV10": 2.73, "HSE06+rVV10": 2.76, "rev-vdW-DF2": 2.53, "RPBE": 2.79}, "deepest_minimum_over_the_solid_metal_eV": {"r²SCAN+rVV10": 1.96}, "top_over_the_solid_metal_eV": {"r²SCAN+rVV10": 4.69}}, "agreement": {"barrier_from_above": "The 4 functionals span 0.18 eV (47% of r²SCAN+rVV10's value), and agree on the sign.", "binding_energy": "The 4 functionals span 0.88 eV (16% of r²SCAN+rVV10's value), and agree on the sign.", "top_over_the_free_atom": "The 4 functionals span 1.13 eV (39% of r²SCAN+rVV10's value), and agree on the sign."}, "landing_from_above": {"height_A": 2.86, "nearest_neighbours_A": {"Ga": [2.23], "S": [2.28, 2.28, 2.51]}, "guest_hirshfeld_moment_muB": 0.63, "guest_bader_charge_e": -0.06, "sheet_bonds_opened": ["Ga–S from 2.33 to 3.44 Å", "Ga–S from 2.33 to 3.43 Å"], "largest_move_of_a_sheet_atom_A": 0.78, "cell_moment_muB": {"r²SCAN+rVV10": 1.0, "HSE06+rVV10": 1.0, "rev-vdW-DF2": 1.0, "RPBE": 1.0}, "highest_filled_and_lowest_empty_level_from_the_upper_vacuum_eV": {"r²SCAN+rVV10": [-5.81, -4.58], "HSE06+rVV10": [-6.15, -4.24]}}, "deepest_minimum": {"height_A": -0.42, "nearest_neighbours_A": {"Ga": [2.41, 2.41, 2.43, 2.49, 2.5, 2.52], "S": [2.58]}, "guest_hirshfeld_moment_muB": 0.37, "guest_bader_charge_e": -1.13, "sheet_bonds_opened": ["Ga–Ga from 2.44 to 3.17 Å", "Ga–Ga from 2.44 to 3.04 Å", "Ga–Ga from 2.44 to 3.17 Å"], "largest_move_of_a_sheet_atom_A": 0.99, "cell_moment_muB": {"r²SCAN+rVV10": 1.0, "HSE06+rVV10": 1.0, "rev-vdW-DF2": 1.0, "RPBE": 1.0}, "highest_filled_and_lowest_empty_level_from_the_upper_vacuum_eV": {"r²SCAN+rVV10": [-6.09, -5.46], "HSE06+rVV10": [-6.41, -5.33]}}, "top_of_the_path": {"height_A": 1.4, "nearest_neighbours_A": {"Ga": [2.3, 2.44, 2.52], "S": [2.31, 2.36]}, "guest_hirshfeld_moment_muB": 0.43, "guest_bader_charge_e": -0.31, "sheet_bonds_opened": ["Ga–S from 2.33 to 3.09 Å", "Ga–S from 2.33 to 3.26 Å"], "largest_move_of_a_sheet_atom_A": 0.7, "cell_moment_muB": {"r²SCAN+rVV10": 1.0, "HSE06+rVV10": 1.0, "rev-vdW-DF2": 1.0, "RPBE": 1.0}, "highest_filled_and_lowest_empty_level_from_the_upper_vacuum_eV": {"r²SCAN+rVV10": [-5.56, -4.96], "HSE06+rVV10": [-5.89, -4.76]}, "energy_of_bending_the_sheet_alone_eV": 2.88}, "path": {"about": "From above to below, in r²SCAN+rVV10, without the finer mesh. Energies count from the landing from above, and the images' include the smearing's entropy.", "steps": [{"minimum_eV": 0.0, "height_A": 2.86, "nearest_neighbours_A": {"Ga": [2.23], "S": [2.28, 2.28, 2.51]}}, {"hop": "climbed", "top_eV": 0.1, "images_height_A": [2.86, 3.06, 2.88, 2.73, 2.51, 2.45, 2.47], "images_eV": [0.0, 0.02, 0.0, 0.1, -0.29, -0.53, -0.57], "images_cell_moment_muB": [1.0, 1.0, 1.0, 1.0, 1.0, 1.0, 1.0]}, {"minimum_eV": -0.57, "height_A": 2.47, "nearest_neighbours_A": {"S": [2.15, 2.5, 2.54], "Ga": [2.36, 2.37]}}, {"hop": "climbed", "top_eV": 0.35, "images_height_A": [2.47, 2.35, 2.02, 1.4, 1.04, 0.99, 0.43, 0.14, -0.0], "images_eV": [-0.57, -0.47, -0.11, 0.35, -0.14, -0.15, -0.63, -1.27, -1.33], "images_cell_moment_muB": [1.0, 1.0, 1.0, 1.0, 1.0, 1.0, 1.0, 1.0, 1.0]}, {"minimum_eV": -1.33, "height_A": -0.0, "nearest_neighbours_A": {"Ga": [2.44, 2.44, 2.45, 2.45, 2.45, 2.45]}}, {"hop": "climbed", "top_eV": 0.35, "images_height_A": [-0.0, -0.15, -0.52, -1.02, -1.4, -2.07, -2.37, -2.47], "images_eV": [-1.33, -1.35, -0.47, -0.16, 0.35, -0.16, -0.48, -0.57], "images_cell_moment_muB": [1.0, 1.0, 1.0, 1.0, 1.0, 1.0, 1.0, 1.0]}, {"minimum_eV": -0.57, "height_A": -2.47, "nearest_neighbours_A": {"S": [2.15, 2.5, 2.54], "Ga": [2.36, 2.37]}}, {"hop": "a copy of another by symmetry", "top_eV": 0.1, "images_height_A": [-2.47, -2.45, -2.51, -2.73, -2.88, -3.06, -2.86], "images_eV": [-0.57, -0.53, -0.29, 0.1, 0.0, 0.02, 0.0], "images_cell_moment_muB": [1.0, 1.0, 1.0, 1.0, 1.0, 1.0, 1.0]}, {"minimum_eV": 0.0, "height_A": -2.86, "nearest_neighbours_A": {"Ga": [2.23], "S": [2.28, 2.28, 2.51]}}], "higher_paths_tops_eV": [0.41]}, "structures": {"about": "Cartesian positions in Å, from r²SCAN+rVV10, of the guest and of 24 of the sheet's atoms about its way.", "cell": [[14.308, 0.0, 0.0], [-7.154, 12.391, 0.0], [0.0, 0.0, 19.0]], "empty": ["Ga 0.00 2.07 1.22", "Ga 0.00 2.07 -1.22", "S 1.79 1.03 2.29", "S 1.79 1.03 -2.29", "S 0.00 4.13 2.29", "S 0.00 4.13 -2.29", "Ga 1.79 -1.03 1.22", "Ga 1.79 -1.03 -1.22", "S 3.58 -2.07 2.29", "S 3.58 -2.07 -2.29", "Ga 3.58 2.07 1.22", "Ga 3.58 2.07 -1.22", "S -3.58 -2.07 2.29", "S -3.58 -2.07 -2.29", "Ga -3.58 2.07 1.22", "Ga -3.58 2.07 -1.22", "S -1.79 1.03 2.29", "S -1.79 1.03 -2.29", "Ga 0.00 -4.13 1.22", "Ga 0.00 -4.13 -1.22", "Ga -1.79 -1.03 1.22", "Ga -1.79 -1.03 -1.22", "S 0.00 -2.07 2.29", "S 0.00 -2.06 -2.29"], "landing_from_above": ["Ir -1.79 -1.54 2.58", "Ga -0.04 2.00 1.19", "Ga -0.03 2.06 -1.29", "S 1.78 1.03 2.24", "S 1.80 1.02 -2.27", "S -0.01 4.07 2.25", "S 0.02 4.16 -2.29", "Ga 1.79 -1.09 1.29", "Ga 1.74 -1.04 -1.19", "S 3.64 -2.08 2.27", "S 3.56 -2.06 -2.24", "Ga 3.59 2.07 1.22", "Ga 3.60 2.08 -1.22", "S -3.97 -2.18 2.75", "S -3.66 -2.11 -2.46", "Ga -3.54 2.00 1.19", "Ga -3.54 2.06 -1.29", "S -1.79 0.95 2.32", "S -1.79 1.21 -2.63", "Ga 0.03 -4.02 1.38", "Ga 0.00 -4.05 -1.10", "Ga -1.78 -0.83 0.47", "Ga -1.79 -0.93 -1.89", "S 0.39 -2.18 2.75", "S 0.08 -2.11 -2.47"], "deepest_minimum": ["Ir 0.00 -1.93 -0.23", "Ga 0.00 2.03 1.22", "Ga 0.00 2.01 -1.21", "S 1.79 1.02 2.30", "S 1.83 1.05 -2.32", "S 0.00 4.12 2.27", "S 0.00 4.08 -2.29", "Ga 1.50 -1.22 1.62", "Ga 1.86 -1.11 -1.53", "S 3.58 -2.07 2.33", "S 3.69 -2.10 -2.43", "Ga 3.57 2.05 1.22", "Ga 3.60 2.07 -1.21", "S -3.58 -2.07 2.33", "S -3.69 -2.10 -2.43", "Ga -3.57 2.05 1.22", "Ga -3.60 2.07 -1.21", "S -1.79 1.02 2.30", "S -1.83 1.05 -2.32", "Ga 0.00 -3.70 1.55", "Ga 0.00 -4.01 -1.47", "Ga -1.50 -1.22 1.62", "Ga -1.86 -1.11 -1.53", "S 0.00 -2.07 3.29", "S 0.00 -2.02 -2.81"], "top_of_the_path": ["Ir -0.27 -0.26 1.44", "Ga 0.09 2.23 1.27", "Ga -0.03 2.10 -1.18", "S 1.92 1.13 2.50", "S 1.76 1.01 -2.15", "S 0.06 4.23 2.34", "S -0.03 4.14 -2.33", "Ga 2.03 -1.09 1.58", "Ga 1.55 -0.96 -0.92", "S 3.80 -2.14 2.41", "S 3.42 -2.01 -2.07", "Ga 3.63 2.08 1.28", "Ga 3.58 2.07 -1.16", "S -3.61 -2.09 2.25", "S -3.78 -2.16 -2.68", "Ga -3.49 2.02 1.20", "Ga -3.56 2.04 -1.24", "S -1.73 1.21 2.46", "S -1.78 1.08 -2.40", "Ga 0.06 -4.05 1.32", "Ga -0.03 -4.08 -1.15", "Ga -2.19 -1.29 0.70", "Ga -2.00 -1.10 -1.66", "S 0.24 -2.21 2.67", "S 0.00 -2.05 -2.31"]}, "run_times": ["relaxation with r²SCAN+rVV10 in our DFT code (4 atoms): 8 s on 8 vCPUs (AMD EPYC).", "starting structures, relaxed by the learned potential PET-MAD-S 1.6 (64 atoms): 28 s on 4 vCPUs (AMD EPYC).", "r²SCAN+rVV10 relaxations in our DFT code, with searches for lower electronic states, 14 runs (64 to 65 atoms): 24 to 723 s each on 16 vCPUs (AMD EPYC, Intel Xeon).", "a search for resting places and paths, by the learned potential PET-MAD-S 1.6 (65 atoms): 831 s on 8 vCPUs (AMD EPYC).", "r²SCAN+rVV10 climbing elastic band in our DFT code, with a search for lower electronic states at its top, 7 runs (65 atoms): 722 to 1,523 s each on 16 vCPUs (AMD EPYC).", "single points in our DFT code, with searches for lower electronic states, by r²SCAN+rVV10, rev-vdW-DF2, RPBE, 6 runs (1 to 65 atoms): 139 to 612 s each on 16 vCPUs (AMD EPYC, AMD EPYC 9755).", "HSE06+rVV10 single point in our DFT code, started from r²SCAN+rVV10's, with searches for lower electronic states, 5 runs (1 to 65 atoms): 22 to 32 s each on one H200.", "single points in our DFT code, with searches for lower electronic states, by r²SCAN+rVV10 (64 atoms): 44 s on 16 vCPUs (AMD EPYC).", "r²SCAN+rVV10 relaxation of the solid metal in our DFT code (1 atoms): 9 s on 8 vCPUs (AMD EPYC)."]}